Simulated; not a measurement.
{"formula": "Sc3RhGaAl2Sn2", "space_group": "Amm2", "property": "relaxed structure and formation energy", "method": {"name": "r²SCAN", "program": "dft", "known_error": "On alloys and other crystals with few anions or none in our tests, it missed measured formation enthalpies by 0.05 eV per atom and volumes by 1.5% on average. Its competing phases and elements may have used any of our builds. Put on one zero, their energies agreed within 0.13 meV per atom in nine of ten, but about one magnetic run in fifty ended in another state."}, "notes": ["A learned potential took the relaxation's first steps, and DFT finished it. No distortion of lower symmetry was looked for, except any that an order of spins or orbitals brings, so the crystal may be unstable against one.", "The values with spin–orbit coupling rest on a further run, with no atom moved. All the others leave it out.", "The hull is built from a list of measured and predicted phases of these elements, in the same method. Most of those were relaxed by a learned potential and then loosely by DFT, which in a few left the potential's cell as it was.", "In our tests the cohesive energies of 22 transition metals missed by 0.4 eV per atom on average, and a compound carries its elements' errors in proportion.", "The states at the Fermi level are averaged over about 0.1 eV.", "A label such as Sc1 counts that element's sites, in the structure's order.", "Our list of phases has no other structure of this formula, so none was compared.", "r²SCAN puts grey tin, the reference for Sn, about 0.1 eV per atom too far below white tin, the metal (against the real difference in Mehl et al., arXiv:2010.07168). So a metal's formation energy can be about 0.1 eV too high for each Sn atom, as our fit to measured intermetallics also finds, with a wide scatter. That changes its energy above the hull only where elemental Sn is a competing phase."], "values": {"formation_energy_eV_per_atom": -0.74, "energy_above_hull_meV_per_atom": 51, "cohesive_energy_eV_per_atom": 4.52, "band_gap_eV": 0.0, "states_at_fermi_level_per_eV_per_atom": 0.3, "unenhanced_sommerfeld_coefficient_mJ_per_K2_per_mol_of_atoms": 0.7, "density_g_per_cm3": 5.7, "volume_Å3_per_atom": 19.4, "magnetic_order": "none", "formation_energy_with_spin_orbit_eV_per_atom": -0.74, "band_gap_with_spin_orbit_eV": 0.0, "states_at_fermi_level_with_spin_orbit_per_eV_per_atom": 0.3, "dimensions_of_bonding": 3, "is_polar": true, "nearest_neighbours_Å": {"Rh–Al": 2.59, "Rh–Ga": 2.63, "Sc–Rh": 2.72, "Al–Sn": 2.77}, "neighbours": {"Sc1": "1 Rh at 2.72 Å, 4 Sn at 2.99 Å, 4 Al at 3.16 Å and 2 Ga at 3.37 Å", "Sc2": "1 Rh at 2.75 Å, 4 Sn at 2.99 Å, 2 Ga at 3.15 Å and 4 Al (2 at 3.17 and 2 at 3.37 Å)", "Rh": "4 Al at 2.59 Å, 2 Ga at 2.63 Å and 3 Sc (1 at 2.72 and 2 at 2.75 Å)", "Ga": "2 Rh at 2.63 Å, 2 Al at 2.73 Å, 2 Sn at 2.77 Å and 6 Sc (4 at 3.15 and 2 at 3.37 Å)", "Al": "2 Rh at 2.59 Å, 1 Al at 2.69 Å, 1 Ga at 2.73 Å, 2 Sn at 2.77 and 2.78 Å and 6 Sc (2 at 3.16, 2 at 3.17 and 2 at 3.37 Å)", "Sn": "2 Al at 2.77 and 2.78 Å, 1 Ga at 2.77 Å and 6 Sc at 2.99 Å"}, "shortest_distances_of_other_pairs_Å": {"Sc–Sc": 3.7}, "lowest_mixture_of_other_formulas": [{"formula": "ScSn", "space_group": "I4_1/amd", "share_of_atoms": 0.444, "formation_energy_eV_per_atom": -0.695, "structure_is_by_analogy": true}, {"formula": "Sc2Rh3Al9", "space_group": "C2/c", "share_of_atoms": 0.311, "formation_energy_eV_per_atom": -0.859, "structure_is_from": "Alexandria"}, {"formula": "Sc3RhGa5", "space_group": "P-62m", "share_of_atoms": 0.2, "formation_energy_eV_per_atom": -0.812, "structure_is_by_analogy": true}, {"formula": "RhAl", "space_group": "Pm-3m", "share_of_atoms": 0.044, "formation_energy_eV_per_atom": -1.167, "structure_is_from": "the Materials Project"}], "energy_above_that_mixture_meV_per_atom": 51}, "structure": {"cell": {"a": 4.16, "b": 12.013, "c": 6.986}, "sites": [["Sc", "2a", 0, 0, 0], ["Sc", "4d", 0, 0.1962, 0.4091], ["Rh", "2a", 0, 0, 0.6112], ["Ga", "2b", 0.5, 0, 0.3801], ["Al", "4e", 0.5, 0.112, 0.7201], ["Sn", "4e", 0.5, 0.1672, 0.1063]], "relaxed_in": "r²SCAN", "before_relaxation": {"source": "a calculated one from the Open Quantum Materials Database", "space_group": "Amm2", "cell": {"a": 4.172, "b": 12.073, "c": 7.029}, "sites": [["Sc", "2a", 0, 0, 0], ["Sc", "4d", 0, 0.1967, 0.4071], ["Rh", "2a", 0, 0, 0.6104], ["Ga", "2b", 0.5, 0, 0.3776], ["Al", "4e", 0.5, 0.1125, 0.7192], ["Sn", "4e", 0.5, 0.1675, 0.1044]]}}, "notes_on_the_results": {"notes": ["The formation energy is relative to hcp Sc (ferromagnetic in r²SCAN, unlike the real metal; the moments lower that metal by about 40 meV per Sc atom), fcc Rh, α-Ga, fcc Al and grey Sn.", "No lower state came from starting with parallel spins."]}, "run_times": {"relaxation_and_ground_state": ["The learned potential PET-MAD, first guess at the structure, which DFT may not use (9 atoms): 12 s on 4 vCPUs (Intel Xeon).", "r²SCAN single point, 5 runs (9 atoms): from 17 s (48 k-points, spin-polarised) to 38 s (480 k-points) on 4 vCPUs (AMD EPYC), summing to 2.1 min.", "r²SCAN relaxation (9 atoms, 224 k-points, 5 steps): 10 s on 16 vCPUs (AMD EPYC).", "r²SCAN single point with band energies (9 atoms, 240 k-points, bands at 219 k-points): 13 s on 16 vCPUs (AMD EPYC).", "r²SCAN single point with density of states (9 atoms, 147 k-points, 1,176-point k-mesh for the density of states): 14 s on 16 vCPUs (AMD EPYC).", "r²SCAN+SOC single point with density of states (9 atoms, 147 k-points, 1,176-point k-mesh for the density of states): 34 s on 16 vCPUs (AMD EPYC).", "Together these used 28 vCPU-minutes."]}}